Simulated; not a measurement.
{"formula": "PbP7", "space_group": "P2_1/c", "property": "effective masses", "method": {"name": "r²SCAN without spin–orbit coupling or phonons, as the bare bands' conductivity masses, averaged over each edge's carriers at 300 K", "program": "The DFT code and BoltzTraP2 26.3.1", "known_error": "In our tests against HSE06 with spin–orbit coupling, r²SCAN's mean masses were 8% off for the electrons of 12 semiconductors and 13% off for the holes of nine, which were mostly too light."}, "notes": ["A carrier's mass is the harmonic mean over directions.", "The distance to the next band is the least at one k-point, among the states within 0.1 eV of the edge.", "Spin–orbit coupling on its heavy atoms can change the masses markedly.", "Coordinates of k are in the reciprocal axes of the conventional cell.", "The remaining notes are on the crystal's structure and ground state.", "With spin–orbit coupling a gap in r²SCAN is usually too narrow, so it needn't be nearer the real one than the gap without."], "caution": "The crystal's structure or ground state is in some doubt; see the notes after the results.", "values": {"electron_mass_mₑ": 0.71, "electron_masses_by_direction_mₑ": {"at 6° from a": 0.4, "along b": 1.1, "at 6° from the normal to the ab plane": 1.3}, "electron_density_of_states_mass_mₑ": 1.7, "effective_density_of_conduction_states_at_300_K_per_cm3": 5.5e+19, "conduction_bottom_at": "Γ", "distance_to_the_next_conduction_band_eV": 0.03, "hole_mass_mₑ": 0.51, "hole_masses_by_direction_mₑ": {"along b": 0.24, "at 14° from a": 0.74, "at 14° from the normal to the ab plane": 2.7}, "hole_density_of_states_mass_mₑ": 0.73, "effective_density_of_valence_states_at_300_K_per_cm3": 1.6e+19, "valence_top_at": "zone-boundary point k = (0.5, 0, 0)", "distance_to_the_next_valence_band_eV": 0.0}, "structure": {"cell": {"a": 9.772, "b": 6.874, "c": 12.757, "beta": 122.73}, "sites": [["Pb", "4e", 0.1979, 0.0182, 0.4368], ["P", "4e", 0.0397, 0.098, 0.8213], ["P", "4e", 0.0507, 0.0857, 0.0868], ["P", "4e", 0.2648, 0.571, 0.4032], ["P", "4e", 0.2954, 0.5499, 0.6882], ["P", "4e", 0.3616, 0.0694, 0.8002], ["P", "4e", 0.4004, 0.0845, 0.0878], ["P", "4e", 0.4134, 0.1215, 0.361]], "relaxed_in": "r²SCAN", "starting_structure": "a calculated one from the Materials Project"}, "ground_state": {"method": "r²SCAN", "program": "dft", "energy_above_hull_meV_per_atom": 0, "magnetic_order": "none"}, "notes_on_the_results": {"notes": ["The remaining notes are on the crystal's structure and ground state.", "Another structure of this formula, one built by analogy in space group P1, is large and not calculated here, and lies about 8 meV per atom below the crystal by learned potentials' estimate. That is too little for an estimate to count, so the energy above the hull may be too low. The estimate rests on a structure that a learned potential relaxed, and DFT didn't.", "Spin–orbit coupling narrows the gap in r²SCAN little, if at all. In our tests on such compounds of Pb, Bi or Po, that gap was typically 20 to 30% narrower than HSE06's, which may itself be too wide."]}, "run_times": {"this_property": ["r²SCAN single point with band energies, 6 runs (32 atoms, 18 k-points): from 19 s (bands at 28 k-points) to 70 s (bands at 320 k-points) on 16 vCPUs (AMD EPYC), summing to 5.8 min.", "r²SCAN single point with band energies (32 atoms, 18 k-points, bands at 1 k-point): 19 s on 4 vCPUs (AMD EPYC).", "BoltzTraP2, band interpolation and Boltzmann transport (32 atoms, 9 bands, 705 irreducible k-points): 15 s on 4 vCPUs (Intel Xeon).", "Together these used 95 vCPU-minutes."]}}